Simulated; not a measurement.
{"formula": "Zn2PN3", "space_group": "Cmc2_1", "property": "relaxed structure and ground state", "method": {"name": "MS2", "program": "VASP 6.6.1", "in_general": "The crystal is relaxed with density functional theory in VASP, a plane-wave PAW code, using MS2, a meta-GGA functional, with spin. DFT starts from a learned potential's guess (PET-MAD or PET-OMat) where that lies near the starting structure, and from the starting structure too where the guess goes far. A few collinear magnetic orders are tried wherever a moment survives, and the relaxation keeps the starting symmetry unless such an order lowers it. All this is at 0 K, for perfectly ordered crystals, without zero-point energy, spin–orbit coupling, a Hubbard U or long-range dispersion forces. VASP gives the energies, forces and stresses, and our own optimiser moves the atoms and the cell, with the stress corrected for the finite cutoff. In our tests, runs on one structure settled in states up to 0.17 eV per atom apart, and volumes were up to 8% too small."}, "values": {"volume_Å3_per_atom": 10.39, "density_g_per_cm3": 5.43, "formation_energy_eV_per_atom": -0.389, "band_gap_eV": 2.76, "least_direct_gap_eV": 3.52, "magnetic_order": "none"}, "structure": {"cell": {"a": 9.297, "b": 5.443, "c": 4.925}, "sites": [["Zn", "8b", 0.1644, 0.1583, 0], ["P", "4a", 0, 0.3409, 0.4864], ["N", "4a", 0, 0.3811, 0.8324], ["N", "8b", 0.1448, 0.1963, 0.4037]], "relaxed_in": "MS2", "starting_structure": "a calculated one from the Materials Project", "before_relaxation": {"space_group": "Cmc2_1", "cell": {"a": 9.332, "b": 5.45, "c": 4.93}, "sites": [["Zn", "8b", 0.1648, 0.1592, 0], ["P", "4a", 0, 0.3404, 0.4871], ["N", "4a", 0, 0.3821, 0.8326], ["N", "8b", 0.1441, 0.1962, 0.4048]]}}, "notes_on_the_results": {"notes": ["Relaxed Zn₂PN₃: space group Cmc2_1, 12 atoms in the primitive cell, 10.39 Å³ per atom, 5.43 g/cm³", "Neighbours: Zn has 4 N (2 at 2.00, 1 at 2.01 and 1 at 2.12 Å) [ZnN₄ tetrahedron, angles 105 to 114°]. P has 4 N (2 at 1.61, 1 at 1.69 and 1 at 1.72 Å). N1 has 2 P at 1.69 and 1.72 Å (124° apart) and 2 Zn at 2.12 Å. N2 has 1 P at 1.61 Å and 3 Zn (2 at 2.00 and 1 at 2.01 Å). The shortest Zn–Zn distance is 3.01 Å.", "Formation energy: −0.389 eV per atom, from hcp Zn (space group P6_3/mmc), black P (space group Cmce; measured enthalpies usually start from red P or else from white P, which lies higher) and N₂ molecules.", "Magnetism: no moments survive from a start with parallel spins.", "Band gap (MS2): 2.76 eV, indirect, from a point near k = (1, 0.32, 0) to Γ. The least direct gap is 3.52 eV, at Γ. Here k is in the reciprocal axes of the conventional cell."]}, "run_times": {"this_calculation": ["VASP, MS2 single point, 2 runs (12 atoms): 3.3 min (48 k-points, spin-polarised, light settings) and 4.7 min (144 k-points) on 4 vCPUs (AMD EPYC).", "The learned potential PET-OMat, finite-difference Hessian to precondition DFT's relaxation (12 atoms): 9 s on 4 vCPUs (Intel Xeon).", "VASP, MS2 relaxation (12 atoms, 48 k-points, 3 steps): 3.0 min on 16 vCPUs (AMD EPYC).", "VASP, MS2 single point with band energies (12 atoms, 72 k-points, bands at 135 k-points): 5.8 min on 16 vCPUs (AMD EPYC).", "Together these used 2.9 vCPU-hours."]}}